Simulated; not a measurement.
{"material": "amorphous SiO₂/largely crystalline HfO₂ with an oxide layer of 75% Ca and 25% W", "family": "dipole layers between amorphous silica and largely crystalline hafnia", "design": {"dopant": "W", "codopant": "Ca", "share": 75}, "added_cations_1e14_per_cm2": {"Ca": 5.44, "W": 1.81}, "method": "Learned potentials made this structure. NEP89 quenched the two films, and PET-MAD relaxed them, and then, with every mass set to 25 u, melted the middle of the stack at 5000 K, held it at 3200 K for 4.5 ps, cooled it to 1400 K in 9 ps and then to 100 K, and relaxed it. r²SCAN at 500 eV (PAW, Γ point, dipole correction) then relaxed it for up to 12 steps, towards 0.12 eV/Å. Atoms tagged 0 stayed where the potentials put them, and those tagged 2 moved as one body. The undoped stacks' and crystalline oxides' values were calculated beforehand in the DFT code, with the same PAW files. A threshold shift is the vacuum step of a blank, which is the same stack with a layer of HfO₂, less this stack's.", "check_against_measurements": "This method missed its check: for six elements, differences between mean shifts were 0.32 V off, where 0.25 was allowed and predicting no change gives 0.44. That supports a large change's direction, and not its size. The other quantities are unchecked. No measured shift was compared for Ca. No measured shift was compared for W.", "limits": "There is no silicon channel, gate metal or fixed charge, and the layer was put at the interface by hand. The potentials have no explicit long-range electrostatics. PET-MAD's energies favour large dipoles more than r²SCAN's do, so it probably exaggerates differences between layers. The slab's free faces can set its gap. The melt's height is fixed by an assumed volume for each oxide, which the added thickness mostly repeats.", "note": "This is one small glass. Its step scatters from glass to glass by 0.6 to 1.2 V, depending on the layer, so only the mean of many is a prediction. A state's shares are as the DFT code divides it among the atoms, and another division would give other shares.", "zero_of_the_shifts": "The blank only adds HfO₂ to HfO₂, which should shift nothing, yet its vacuum step lies 0.26 ± 0.05 V from that of the stack with no layer, for an unknown cause. So the zero of these shifts is unsure by about that much, and those from the blank were mostly more negative than the measured ones.", "threshold_shift_of_all_cells_V": {"mean": -0.67, "standard_error": 0.084, "cells": 128, "mean_from_the_stack_with_no_layer": -0.406}, "r2SCAN": {"vacuum_step_hafnia_less_silica_eV": -1.18, "slab_gap_eV": 2.185, "highest_filled_state_shares": {"O": 0.93, "Si": 0.03, "Hf": 0.0, "W": 0.0, "Ca": 0.04}, "lowest_empty_state_shares": {"O": 0.38, "Si": 0.01, "Hf": 0.05, "W": 0.56, "Ca": 0.01}, "threshold_shift_V": -0.087, "largest_force_left_eV_per_angstrom": 0.111, "dopants": {"Ca": {"effective_coordination_number": 4.37, "oxygen_bond_angstrom": 2.342, "share_of_its_oxygens_on_Si": 0.59, "share_of_its_oxygens_on_Hf": 0.48}, "W": {"effective_coordination_number": 5.1, "oxygen_bond_angstrom": 1.873, "share_of_its_oxygens_on_Si": 0.36, "share_of_its_oxygens_on_Hf": 0.64}}, "Si_O_Si_bridges": 40, "oxygens_on_one_Si": 17, "O_O_bonds": 0}, "structure_from_the_learned_potentials": {"cell_angstrom": [10.5, 10.5, 29.0], "elements": "O O Si O O O O O O Si Si O Si Si Si O O O Si O O O Si O O O Si Si O O Si O O O Si O Si O O Si O O O O O Si O Si O Si Si O O Si Si Si O O O O O Si O O O O Si Si O O O O Hf O O Hf Hf O O Hf O O O Hf O O O O O O O O O Hf O O O Hf Hf O O Hf O Hf O O Hf O Hf O Hf O O O Hf O Hf Hf O O O O O Hf Hf O Hf Hf Hf Hf O O O O O O Hf O O O O Hf O O W O O Ca Ca W O O O Ca Ca O O O O Ca O O O Ca", "tags": "01111011100000101111101111100001011011100010001001100011011011101101010121122121111122211211222211222111122221212111122222112112111111221122222211111111111111111111", "positions_angstrom": [[4.499, 5.243, 8.056], [1.732, 2.514, 9.919], [3.582, 6.538, 14.016], [9.611, 1.597, 14.438], [4.057, 8.901, 12.151], [5.368, 9.921, 7.886], [3.828, 8.051, 14.602], [9.258, 0.781, 10.664], [0.927, 8.508, 13.56], [0.792, 3.009, 8.707], [7.914, 2.068, 6.433], [8.447, 5.785, 8.566], [2.76, 0.124, 5.692], [0.438, 2.083, 5.922], [1.34, 10.041, 13.813], [2.792, 8.955, 5.279], [1.061, 10.481, 15.337], [0.45, 9.321, 10.538], [4.437, 9.41, 13.818], [6.127, 9.079, 13.504], [0.473, 0.273, 12.609], [0.823, 3.657, 5.538], [4.722, 8.602, 10.721], [5.875, 1.017, 9.88], [8.637, 9.214, 12.176], [7.612, 2.796, 10.712], [8.616, 5.503, 13.474], [3.788, 9.513, 8.08], [1.086, 4.467, 7.988], [6.609, 2.054, 5.427], [2.963, 7.455, 6.11], [4.838, 7.215, 9.892], [4.731, 3.863, 5.802], [5.305, 2.629, 11.872], [4.294, 5.647, 9.635], [4.02, 1.155, 5.274], [0.722, 6.934, 13.799], [3.533, 5.571, 15.32], [6.349, 8.903, 10.897], [8.201, 5.135, 7.109], [9.337, 1.757, 5.679], [6.716, 5.608, 6.54], [9.952, 2.962, 11.892], [8.079, 3.522, 7.137], [2.84, 0.066, 7.311], [6.01, 0.874, 8.302], [2.892, 5.386, 10.253], [5.057, 2.26, 5.96], [9.622, 5.495, 6.339], [9.169, 2.389, 10.604], [6.448, 1.786, 11.168], [3.342, 8.028, 7.587], [1.396, 0.926, 5.232], [5.08, 5.308, 6.527], [4.21, 5.405, 16.784], [10.104, 2.824, 13.521], [7.493, 1.018, 7.623], [7.511, 5.572, 12.316], [3.696, 4.018, 12.959], [1.676, 6.366, 6.126], [2.141, 6.3, 13.273], [7.035, 9.568, 12.265], [9.782, 3.104, 9.331], [4.261, 6.503, 5.729], [3.718, 9.544, 9.734], [1.169, 3.135, 13.618], [0.707, 5.04, 6.476], [9.922, 10.023, 11.483], [0.707, 1.94, 7.504], [10.008, 6.242, 12.943], [5.08, 1.998, 7.573], [6.928, 0.678, 12.227], [8.928, 4.787, 22.229], [4.249, 6.788, 17.637], [8.996, 7.445, 19.806], [3.676, 2.2, 23.334], [7.176, 2.201, 23.336], [5.504, 4.953, 10.61], [5.425, 6.15, 23.709], [0.385, 6.646, 19.601], [2.195, 7.547, 19.354], [5.426, 5.337, 20.018], [7.984, 5.274, 17.675], [9.446, 6.594, 16.619], [0.172, 8.924, 21.953], [8.929, 3.345, 23.758], [3.676, 8.923, 21.95], [6.759, 7.898, 18.823], [1.206, 3.004, 16.286], [3.68, 6.201, 21.751], [5.5, 1.802, 18.737], [3.747, 2.223, 16.623], [7.17, 8.922, 21.951], [8.921, 10.036, 22.236], [7.174, 6.203, 21.751], [8.922, 0.901, 23.709], [1.854, 10.369, 20.052], [5.461, 0.935, 16.805], [5.424, 10.04, 22.239], [7.181, 3.673, 21.943], [1.925, 3.343, 23.752], [0.111, 0.953, 19.543], [5.498, 10.215, 20.229], [7.326, 3.998, 15.844], [8.874, 4.931, 20.154], [0.176, 6.204, 21.749], [5.429, 4.789, 22.228], [5.425, 0.904, 23.715], [0.173, 7.446, 23.339], [1.692, 0.959, 17.753], [3.675, 7.447, 23.339], [1.859, 5.105, 20.141], [8.92, 8.591, 23.763], [10.453, 8.005, 17.887], [10.384, 1.432, 16.267], [8.972, 2.995, 16.731], [7.264, 6.203, 19.614], [0.174, 2.2, 23.333], [1.924, 6.148, 23.705], [3.678, 3.672, 21.941], [1.924, 0.901, 23.706], [0.172, 0.952, 21.75], [8.694, 2.193, 19.528], [7.08, 0.964, 19.606], [7.171, 7.447, 23.34], [0.591, 2.835, 18.856], [9.358, 3.843, 18.538], [1.924, 10.035, 22.234], [8.607, 8.934, 18.403], [3.813, 0.567, 19.57], [4.859, 10.327, 15.18], [7.04, 10.406, 17.822], [4.09, 10.048, 17.86], [8.897, 10.213, 20.095], [3.682, 0.952, 21.752], [1.924, 8.59, 23.762], [3.5, 6.032, 19.563], [8.182, 8.112, 16.611], [7.172, 0.953, 21.753], [0.176, 3.673, 21.939], [5.421, 8.594, 23.768], [1.928, 4.787, 22.228], [8.925, 6.15, 23.707], [5.427, 3.347, 23.754], [2.375, 2.738, 17.739], [4.821, 6.252, 13.009], [0.075, 5.448, 18.015], [3.031, 2.348, 14.436], [7.367, 6.478, 10.229], [5.359, 4.476, 12.502], [6.251, 4.06, 13.98], [9.011, 3.974, 13.982], [3.183, 4.59, 17.805], [5.781, 8.333, 16.892], [1.973, 9.101, 17.551], [2.93, 10.465, 13.55], [0.466, 6.664, 15.347], [8.173, 5.941, 14.996], [9.814, 0.192, 17.78], [2.045, 0.362, 10.665], [5.642, 4.754, 16.604], [6.558, 2.209, 15.863], [3.078, 2.463, 19.388], [1.705, 4.25, 11.613]]}, "structure_after_r2SCAN": {"cell_angstrom": [10.5, 10.5, 29.0], "elements": "O O Si O O O O O O Si Si O Si Si Si O O O Si O O O Si O O O Si Si O O Si O O O Si O Si O O Si O O O O O Si O Si O Si Si O O Si Si Si O O O O O Si O O O O Si Si O O O O Hf O O Hf Hf O O Hf O O O Hf O O O O O O O O O Hf O O O Hf Hf O O Hf O Hf O O Hf O Hf O Hf O O O Hf O Hf Hf O O O O O Hf Hf O Hf Hf Hf Hf O O O O O O Hf O O O O Hf O O W O O Ca Ca W O O O Ca Ca O O O O Ca O O O Ca", "tags": "01111011100000101111101111100001011011100010001001100011011011101101010121122121111122211211222211222111122221212111122222112112111111221122222211111111111111111111", "positions_angstrom": [[4.499, 5.243, 8.056], [1.7, 2.541, 9.944], [3.384, 6.683, 13.956], [9.432, 1.78, 14.369], [3.934, 9.037, 12.126], [5.368, 9.921, 7.886], [3.668, 8.181, 14.556], [9.148, 0.843, 10.615], [0.752, 8.68, 13.588], [0.792, 3.009, 8.707], [7.914, 2.068, 6.433], [8.447, 5.785, 8.566], [2.76, 0.124, 5.692], [0.438, 2.083, 5.922], [1.187, 10.21, 13.796], [2.792, 8.955, 5.279], [0.881, 10.705, 15.296], [0.315, 9.334, 10.587], [4.279, 9.551, 13.793], [5.979, 9.243, 13.516], [0.345, 0.421, 12.569], [0.823, 3.657, 5.538], [4.65, 8.678, 10.733], [5.819, 1.033, 9.872], [8.519, 9.358, 12.238], [7.508, 2.874, 10.572], [8.426, 5.673, 13.438], [3.788, 9.513, 8.08], [1.086, 4.467, 7.988], [6.609, 2.054, 5.427], [2.963, 7.455, 6.11], [4.794, 7.306, 9.873], [4.731, 3.863, 5.802], [5.223, 2.762, 11.796], [4.233, 5.738, 9.6], [4.02, 1.155, 5.274], [0.526, 7.103, 13.786], [3.3, 5.707, 15.25], [6.261, 9.005, 10.932], [8.201, 5.135, 7.109], [9.337, 1.757, 5.679], [6.716, 5.608, 6.54], [9.776, 3.075, 11.821], [8.079, 3.522, 7.137], [2.84, 0.066, 7.311], [6.01, 0.874, 8.302], [2.818, 5.524, 10.199], [5.057, 2.26, 5.96], [9.622, 5.495, 6.339], [9.063, 2.451, 10.525], [6.361, 1.89, 11.121], [3.342, 8.028, 7.587], [1.396, 0.926, 5.232], [5.08, 5.308, 6.527], [3.935, 5.588, 16.74], [9.924, 3.003, 13.446], [7.493, 1.018, 7.623], [7.327, 5.732, 12.278], [3.51, 4.105, 12.845], [1.676, 6.366, 6.126], [1.933, 6.469, 13.226], [6.919, 9.711, 12.294], [9.766, 3.121, 9.273], [4.261, 6.503, 5.729], [3.66, 9.589, 9.716], [0.98, 3.347, 13.531], [0.707, 5.04, 6.476], [9.797, 10.116, 11.486], [0.707, 1.94, 7.504], [9.8, 6.451, 12.923], [5.08, 1.998, 7.573], [6.827, 0.823, 12.229], [8.614, 5.015, 22.184], [3.968, 6.98, 17.571], [8.689, 7.649, 19.75], [3.362, 2.428, 23.29], [6.862, 2.429, 23.292], [5.428, 5.06, 10.577], [5.111, 6.378, 23.664], [0.089, 6.855, 19.56], [1.901, 7.754, 19.298], [5.124, 5.555, 19.973], [7.704, 5.464, 17.62], [9.186, 6.788, 16.577], [-0.142, 9.152, 21.908], [8.615, 3.573, 23.714], [3.362, 9.151, 21.905], [6.462, 8.094, 18.749], [0.963, 3.204, 16.2], [3.366, 6.429, 21.706], [5.198, 1.999, 18.712], [3.492, 2.416, 16.6], [6.856, 9.15, 21.906], [8.607, 10.264, 22.191], [6.86, 6.431, 21.706], [8.608, 1.129, 23.664], [1.539, 10.596, 20.011], [5.192, 1.121, 16.78], [5.11, 10.268, 22.194], [6.866, 3.901, 21.898], [1.611, 3.571, 23.707], [-0.206, 1.161, 19.508], [5.198, 10.42, 20.184], [7.052, 4.182, 15.818], [8.574, 5.142, 20.106], [-0.138, 6.432, 21.704], [5.115, 5.017, 22.183], [5.111, 1.132, 23.67], [-0.141, 7.674, 23.294], [1.44, 1.164, 17.687], [3.36, 7.675, 23.294], [1.556, 5.321, 20.086], [8.606, 8.819, 23.718], [10.164, 8.205, 17.852], [10.136, 1.645, 16.216], [8.721, 3.193, 16.67], [6.962, 6.413, 19.561], [-0.14, 2.428, 23.288], [1.61, 6.376, 23.66], [3.364, 3.9, 21.896], [1.61, 1.129, 23.661], [-0.142, 1.18, 21.705], [8.39, 2.403, 19.484], [6.778, 1.167, 19.576], [6.857, 7.675, 23.295], [0.287, 3.018, 18.771], [9.061, 4.045, 18.497], [1.61, 10.263, 22.189], [8.312, 9.137, 18.344], [3.515, 0.766, 19.528], [4.668, 10.449, 15.178], [6.764, 10.612, 17.787], [3.796, 10.246, 17.828], [8.588, 10.422, 20.043], [3.368, 1.18, 21.707], [1.61, 8.818, 23.717], [3.2, 6.242, 19.505], [7.908, 8.296, 16.554], [6.858, 1.181, 21.708], [-0.138, 3.901, 21.894], [5.107, 8.822, 23.723], [1.614, 5.015, 22.183], [8.611, 6.378, 23.662], [5.113, 3.575, 23.709], [2.099, 2.931, 17.688], [4.607, 6.362, 12.938], [-0.218, 5.648, 17.982], [2.782, 2.572, 14.419], [7.318, 6.56, 10.166], [5.179, 4.589, 12.444], [6.055, 4.211, 13.941], [8.84, 4.15, 13.897], [2.883, 4.791, 17.745], [5.502, 8.523, 16.808], [1.676, 9.307, 17.49], [2.78, 10.594, 13.519], [0.24, 6.841, 15.333], [7.954, 6.095, 14.953], [9.56, 0.382, 17.728], [1.953, 0.354, 10.662], [5.362, 4.916, 16.587], [6.291, 2.394, 15.845], [2.782, 2.676, 19.345], [1.554, 4.402, 11.52]]}, "run_times": ["melt and quench of 2 cells with the learned potential PET-MAD, 64 runs (164 atoms): 2,000 to 4,723 s each on 4 vCPUs (AMD EPYC, Intel Xeon).", "r²SCAN relaxation, 128 runs (164 atoms): 108 to 701 s each on 16 vCPUs (AMD EPYC, Intel Xeon).", "HSE06 single point, 4 runs (164 atoms): 412 to 460 s each on 16 vCPUs (AMD EPYC)."]}